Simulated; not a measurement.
{"formula": "Mg3ZnBi", "space_group": "P2_1/m", "property": "relaxed structure and formation energy", "method": {"name": "r²SCAN", "program": "our DFT code", "known_error": "On compounds other than oxides and halides in our tests, it missed measured formation enthalpies by 0.06 eV per atom and volumes by 1.6% on average. Its competing phases and elements may have used any of our builds. Put on one zero, their energies agreed within 0.13 meV per atom in nine of ten, but about one magnetic run in fifty ended in another state."}, "notes": ["The values with spin–orbit coupling rest on a further run, with no atom moved. All the others leave it out. In our tests on six compounds, our DFT code and VASP differed by 0.01 eV per atom on average in the coupling's effect on the formation energy.", "The hull is built from a list of measured and predicted phases of these elements, in the same method. Most of those were relaxed by a learned potential and then loosely by DFT, which in a few left the potential's cell as it was.", "Without spin–orbit coupling, which lowers free atoms of Tl, Pb, Bi and Po, the cohesive energy is too high.", "The states at the Fermi level are averaged over about 0.1 eV.", "A label such as Mg1 counts that element's sites, in the structure's order.", "The formation energy is relative to hcp Mg, hcp Zn and rhombohedral Bi.", "Our list of phases has no other structure of this formula, so none was compared."], "structure": {"cell": {"a": 7.573, "b": 4.379, "c": 7.574, "beta": 113.8}, "sites": [["Mg", "2e", 0.0595, 0.25, 0.1637], ["Mg", "2e", 0.6155, 0.25, 0.8279], ["Mg", "2e", 0.792, 0.25, 0.4828], ["Zn", "2e", 0.4129, 0.25, 0.4359], ["Bi", "2e", 0.2025, 0.25, 0.8243]], "relaxed_in": "r²SCAN", "before_relaxation": {"source": "a calculated one from the Alexandria database", "space_group": "P2_1/m", "cell": {"a": 7.629, "b": 4.363, "c": 7.755, "beta": 113.88}, "sites": [["Mg", "2e", 0.0542, 0.25, 0.159], ["Mg", "2e", 0.6232, 0.25, 0.8308], ["Mg", "2e", 0.8, 0.25, 0.4811], ["Zn", "2e", 0.4078, 0.25, 0.4349], ["Bi", "2e", 0.2118, 0.25, 0.8214]]}}, "values": {"formation_energy_eV_per_atom": -0.123, "energy_above_hull_meV_per_atom": 88, "cohesive_energy_eV_per_atom": 1.9, "band_gap_eV": 0.0, "states_at_fermi_level_per_eV_per_atom": 0.27, "unenhanced_sommerfeld_coefficient_mJ_per_K2_per_mol_of_atoms": 0.63, "density_g_per_cm3": 5.02, "volume_Å3_per_atom": 22.98, "magnetic_order": "none", "formation_energy_with_spin_orbit_eV_per_atom": -0.109, "band_gap_with_spin_orbit_eV": 0.0, "states_at_fermi_level_with_spin_orbit_per_eV_per_atom": 0.27, "dimensions_of_bonding": 3, "is_polar": false, "nearest_neighbours_Å": {"Zn–Zn": 2.54, "Mg–Zn": 2.64, "Mg–Bi": 2.98}, "neighbours": {"Mg1": "1 Zn at 2.64 Å, 3 Bi (2 at 2.98 and 1 at 3.17 Å) and 7 Mg at 3.15 to 3.30 Å", "Mg2": "3 Zn (1 at 2.74 and 2 at 2.91 Å), 3 Bi (1 at 3.12 and 2 at 3.27 Å) and 4 Mg (2 at 3.28, 1 at 3.30 and 1 at 3.38 Å)", "Mg3": "3 Zn (1 at 2.75 and 2 at 2.89 Å), 3 Bi (1 at 3.14 and 2 at 3.21 Å) and 3 Mg (2 at 3.29 and 1 at 3.38 Å)", "Zn": "2 Zn at 2.54 Å and 7 Mg at 2.64 to 2.91 Å", "Bi": "9 Mg at 2.98 to 3.27 Å"}, "shortest_distances_of_other_pairs_Å": {"Zn–Bi": 3.87}, "lowest_mixture_of_other_formulas": [{"formula": "Mg3Bi2", "space_group": "Ia-3", "share_of_atoms": 0.5, "formation_energy_eV_per_atom": -0.324, "structure_is_from": "the Materials Project"}, {"formula": "MgZn2", "space_group": "P6_3/mmc", "share_of_atoms": 0.3, "formation_energy_eV_per_atom": -0.165, "structure_is_from": "the Materials Project"}, {"formula": "Mg", "share_of_atoms": 0.2}], "energy_above_that_mixture_meV_per_atom": 88}, "notes_on_the_results": {"notes": ["DFT reaches this structure both by itself and after a learned potential has taken the relaxation's first steps. No distortion of lower symmetry was looked for, except any that an order of spins or orbitals brings, so the crystal may be unstable against one.", "No moments survive from a start with parallel spins.", "Its electrons could fill whole bands, but these overlap the next by at least 1.96 eV."]}, "run_times": {"relaxation_and_ground_state": ["The learned potential PET-MAD, first guess at the structure, which DFT may not use (10 atoms): 9 s on 4 vCPUs (Intel Xeon).", "Our DFT code, r²SCAN single point, 3 runs (10 atoms): from 9 s (144 k-points, light settings) to 22 s (48 k-points, spin-polarised) on 4 vCPUs (AMD EPYC), summing to 49 s.", "Our DFT code, r²SCAN single point, 2 runs (10 atoms): 8 s (144 k-points, spin-polarised, light settings) and 11 s (384 k-points) on 16 vCPUs (AMD EPYC).", "Our DFT code, r²SCAN relaxation, 3 runs (10 atoms): from 9 s (72 k-points, 5 steps) to 19 s (384 k-points, 5 steps) on 16 vCPUs (AMD EPYC), summing to 42 s.", "Our DFT code, r²SCAN single point with band energies (10 atoms, 180 k-points, bands at 274 k-points): 12 s on 16 vCPUs (AMD EPYC).", "Our DFT code, r²SCAN single point with density of states (10 atoms, 105 k-points, 840-point k-mesh for the density of states): 13 s on 16 vCPUs (AMD EPYC).", "Our DFT code, r²SCAN+SOC single point with density of states (10 atoms, 105 k-points, 840-point k-mesh for the density of states): 38 s on 16 vCPUs (AMD EPYC).", "Together these used 37 vCPU-minutes."]}}